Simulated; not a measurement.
{"title": "H₂(g) → H* + H*, at two atoms of one trimer (bare As and bare As) on GaAs(111)B-2×2", "sort": "dissociative adsorption", "process": "epitaxy on GaAs from the vapour, or its doping, pretreatment or contamination", "equation": "H₂(g) → H* + H*", "surface": "GaAs(111)B-2×2: one As trimer and one rest atom in each 2×2 unit. It is clean. The site is two atoms of one trimer (As and As), which are bare. In the equation, * marks a group on the surface.", "molecules": ["hydrogen"], "series": [{"series": "dissociative adsorption, as the face changes (reaction: H₂(g) → H* + H*; crystal: GaAs; cover of the other sites: none)", "what_changes": "the face", "here": "(111)B-2×2, at two atoms of one trimer (bare As and bare As)"}, {"series": "dissociative adsorption, as the reaction changes (crystal: GaAs; face: (111)B-2×2; cover of the other sites: none; at two atoms of one trimer (bare As and bare As))", "what_changes": "the reaction", "here": "H₂(g) → H* + H*"}, {"series": "dissociative adsorption, as the crystal changes (reaction: H₂(g) → H* + H*; face: (111)B-2×2; cover of the other sites: none; at two atoms of one trimer (bare As and bare As))", "what_changes": "the crystal", "here": "GaAs"}], "method": {"slab": "The slab has 6 atomic layers, and was built at the bulk's r²SCAN+rVV10 lattice constants. Its lowest two layers are held, as is the underside's ending of H on three dangling bonds in four and AsH₃ on the fourth. The top's reconstruction and cover were chosen, and weren't tested against others. For this record DFT relaxed all but the 45 held atoms of the slab's 102 (Ga₃₆As₄₈H₁₈), in a periodic cell of 13.83 by 13.83 Å at 60° (1.66 nm²) that is 30 Å high.", "dft": "Plane-wave PAW DFT in our DFT code, with a cutoff of 510 eV (around which the plane waves fade out), a 2×2 mesh of k-points shifted from Γ by 0.5 and 0.5 of a step, Gaussian smearing of 0.02 eV and a dipole correction. Each gas is one molecule in a box, at the same cutoff. Structures were converged on r²SCAN+rVV10's own forces, to 0.03 eV/Å unless a doubt says otherwise, by our optimiser, in which a learned potential only chooses the next point. Each energy is then a single point with a search for lower electronic states, magnetic ones included. The values in HSE06-D3(BJ), rev-vdW-DF2 and RPBE are such single points on r²SCAN+rVV10's structures, and not those methods' own minima or saddles. RPBE has no dispersion term, so can put a state that dispersion binds, as it does a large adsorbed molecule, far too high.", "search": "Paths were searched with the potential PET-MAD (PET-MAD-S 1.6, learned from r²SCAN without spin), with D3(BJ) added. From 2 choices of reacting atoms it relaxed 95 poses with the bonds half made, tried to climb from 2 of them to saddles, and drove the bonds from 10 other starts, and found 8 paths, repeats included. 3 of the lowest paths were then tried in DFT. The record gives one that runs downhill from the gas if there is one, and otherwise the lowest, preferring those without side reactions. Each saddle has a negative curvature in DFT, and was followed down on both sides. A lower path, or another reaction altogether, may exist. Any barrier between the gas and the path's start wasn't searched for in DFT.", "zero_point_terms": "They are harmonic, from the vibrations of 7 atoms at and around the reacting bonds, with all the others held. Each is for r²SCAN+rVV10's own states, and needn't suit a method whose value is between others. ", "warnings": "The optimiser's points go through the program's interface for dynamics, which can warn of a trajectory's energy whenever the search jumps to an unrelated structure. A real change of electronic state at a given structure shows against its single point, and is then listed as a doubt."}, "known_errors": ["This sort of step missed our check against measurements. Against 3 measured activation energies of hydrides' and HCl's sticking on Si(001) and Ge(001), with zero-point terms added and the lowest of our mechanisms for each, r²SCAN+rVV10 was off by 0.33 eV on average (98% of their mean size), and too low in each. On the same structures the error was 0.26 eV (77%) in HSE06-D3(BJ), 0.21 eV (62%) in rev-vdW-DF2, 0.19 eV (57%) in RPBE. An apparent activation energy of sticking is only a rough measure of the saddle's energy from the gas.", "In 94 random steps of this kind, a second search with two to four times the tries found a path more than 0.1 eV lower, or one with no barrier, in 6, where barriers averaged 1.0 eV. Six slower ones hadn't ended, and neither search can find a mechanism that wasn't among its routes.", "On our structures, mostly of non-metals, VASP's single points repeated 133 of r²SCAN+rVV10's barriers to 0.008 eV on average (1% of their mean size), and 159 reaction energies to 0.012 eV (1%). A finer k-mesh moved such values by under 0.01 eV on average (under 1%), and by 0.17 eV at most.", "Energies are electronic ones, extrapolated to no smearing, with no zero-point, thermal or entropy terms and no spin–orbit coupling. They hold for this slab and coverage, and the slab's size wasn't varied for this case."], "reacting_bonds": {"site_and_mechanism": "H goes to a surface As atom and H to the other", "bonds_to_form": ["H103–As98", "H104–As97"], "bonds_to_break": ["H103–H104"], "bonds_free_to_break_or_stay": ["As97–As98"]}, "outcome": "One saddle was found on the path.", "values": [{"quantity": "barrier", "definition": "The energy of the saddle less that of the path's start.", "eV": {"r²SCAN+rVV10": 2.09, "HSE06-D3(BJ)": 2.12, "rev-vdW-DF2": 1.93, "RPBE": 2.08}, "agreement": "The slab's 3 methods with dispersion span 0.19 eV, or 9% of r²SCAN+rVV10's value.", "zero_point_term_to_add_eV": {"r²SCAN+rVV10": 0.02}}, {"quantity": "saddle's energy from the gas", "definition": "The energy of the saddle less that of the reactants apart. It's negative where the saddle lies below the gas's level.", "eV": {"r²SCAN+rVV10": 2.05, "HSE06-D3(BJ)": 2.04, "rev-vdW-DF2": 1.87, "RPBE": 2.08}, "agreement": "The slab's 3 methods with dispersion agree on the sign, and span 0.18 eV, or 9% of r²SCAN+rVV10's value. RPBE, without dispersion, has the same sign as r²SCAN+rVV10.", "zero_point_term_to_add_eV": {"r²SCAN+rVV10": 0.07}}, {"quantity": "reverse barrier", "definition": "The energy of the saddle less that of the path's end.", "eV": {"r²SCAN+rVV10": 1.88, "HSE06-D3(BJ)": 1.96, "rev-vdW-DF2": 1.6, "RPBE": 1.63}, "agreement": "The slab's 3 methods with dispersion span 0.36 eV, or 19% of r²SCAN+rVV10's value.", "zero_point_term_to_add_eV": {"r²SCAN+rVV10": -0.07}}, {"quantity": "adsorption energy", "definition": "The energy of the path's start less that of the reactants apart. It's negative where the gas binds, before it reacts. Only places near the reacting sites were searched.", "eV": {"r²SCAN+rVV10": -0.05, "HSE06-D3(BJ)": -0.08, "rev-vdW-DF2": -0.06, "RPBE": 0.0}, "agreement": "The slab's 3 methods with dispersion agree on the sign, and span 0.03 eV.", "zero_point_term_to_add_eV": {"r²SCAN+rVV10": 0.05}}, {"quantity": "reaction energy", "definition": "The energy of the path's end less that of the reactants apart. It's negative where the step releases energy. The product is the minimum in which this path ends, and may not be the lowest.", "eV": {"r²SCAN+rVV10": 0.17, "HSE06-D3(BJ)": 0.08, "rev-vdW-DF2": 0.27, "RPBE": 0.46}, "agreement": "The slab's 3 methods with dispersion agree on the sign, and span 0.19 eV, or 112% of r²SCAN+rVV10's value. RPBE, without dispersion, has the same sign as r²SCAN+rVV10.", "zero_point_term_to_add_eV": {"r²SCAN+rVV10": 0.13}}], "rate_constants": {"about": "log₁₀ of rates in s⁻¹ over one saddle at one site, by harmonic transition-state theory. Each takes its method's energies, and r²SCAN+rVV10's quantum vibrations of the atoms that the zero-point terms cover, with those under 50 cm⁻¹ raised to that. The spread is that of the methods with dispersion. It isn't the whole error, since tunnelling, other paths, anharmonic motion and the other atoms' entropy are left out. None is given where a barrier is too low for the theory, or from a molecule that the method binds by under 3kT. They haven't been checked against measurements, and aren't rates of growth or etching.", "tables": [{"of": "From the gas over the saddle. It's for a free site and an ideal gas at 1 Torr, and holds while adsorbed molecules mostly desorb again. None is given where they would mostly fill the site. ", "rates": [{"celsius": 400, "log10_per_second": {"r²SCAN+rVV10": -11.2, "HSE06-D3(BJ)": -11.1, "rev-vdW-DF2": -9.9, "RPBE": -11.5}, "spread_in_decades": 1.3}, {"celsius": 550, "log10_per_second": {"r²SCAN+rVV10": -8.3, "HSE06-D3(BJ)": -8.3, "rev-vdW-DF2": -7.2, "RPBE": -8.5}, "spread_in_decades": 1.1}, {"celsius": 700, "log10_per_second": {"r²SCAN+rVV10": -6.3, "HSE06-D3(BJ)": -6.3, "rev-vdW-DF2": -5.4, "RPBE": -6.5}, "spread_in_decades": 0.9}]}, {"of": "Backwards from the path's end over the saddle. ", "rates": [{"celsius": 400, "log10_per_second": {"r²SCAN+rVV10": -0.5, "HSE06-D3(BJ)": -1.1, "rev-vdW-DF2": 1.6, "RPBE": 1.3}, "spread_in_decades": 2.7}, {"celsius": 550, "log10_per_second": {"r²SCAN+rVV10": 2.0, "HSE06-D3(BJ)": 1.5, "rev-vdW-DF2": 3.7, "RPBE": 3.6}, "spread_in_decades": 2.2}, {"celsius": 700, "log10_per_second": {"r²SCAN+rVV10": 3.8, "HSE06-D3(BJ)": 3.4, "rev-vdW-DF2": 5.3, "RPBE": 5.1}, "spread_in_decades": 1.9}]}]}, "states": {"about": "All of these are r²SCAN+rVV10's, unless a key names another method. An atom's number is its place in the cell, and a bonded neighbour is any atom within about 1.3 times the sum of the covalent radii, which at a saddle can be a mere contact. Energies count from the surface before the step, with any arriving gas far away. An imaginary wavenumber is from DFT's curvature along a direction that the optimiser's model gave, so its size is a lower limit. Stiff vibrations are the harmonic ones above 1300 cm⁻¹, of the atoms around the reacting bonds alone. Bader's charges are left out where their basins were doubtful, and on a slab with covalent bonds between like atoms, where their signs can mislead. Löwdin's are on another scale, and are too positive by the electrons that their orbitals miss, as their mean shows. A slab's gap and edges are those of the whole thin slab at its k-points, surface states and underside included, so they aren't the material's own. Those points omit Γ, so they can overstate even the slab's gap, and serve only to compare states. Where a molecule has no bound empty level, its LUMO is a state of its box. The dipole is the whole cell's, and is positive where its positive end is on top.", "in_order": [{"state": "the surface before the step", "is": "a minimum", "lengths_Å": {"As97–As98": 2.48}, "bonded_neighbours_Å": {"As97": "As4 2.45, As98 2.48, As99 2.49", "As98": "As6 2.45, As99 2.48, As97 2.48"}, "loewdin_charges_e": {"As97": 0.08, "As98": 0.08, "mean of all atoms": 0.03}, "gap_eV": {"r²SCAN+rVV10": 1.77, "HSE06-D3(BJ)": 2.16}, "band_edges_from_the_vacuum_eV": {"r²SCAN+rVV10": {"highest_filled": -5.3, "lowest_empty": -3.53}, "HSE06-D3(BJ)": {"highest_filled": -5.48, "lowest_empty": -3.32}}, "dipole_e_Å": -1.54}, {"state": "the arriving gas", "is": "a molecule of H₂", "lengths_Å": {"H103–H104": 0.74}, "stiff_vibrations_per_cm": [4431], "bonded_neighbours_Å": {"H103": "H104 0.74", "H104": "H103 0.74"}, "loewdin_charges_e": {"H103": 0.04, "H104": 0.04, "mean of all atoms": 0.04}, "homo_lumo_gap_eV": {"r²SCAN+rVV10": 10.91, "HSE06-D3(BJ)": 11.48}}, {"state": "the path's start", "is": "a minimum", "energy_eV": -0.05, "lengths_Å": {"H103–As98": 3.86, "H104–As97": 4.03, "H103–H104": 0.74, "As97–As98": 2.48}, "stiff_vibrations_per_cm": [4383], "bonded_neighbours_Å": {"As97": "As4 2.45, As98 2.48, As99 2.49", "As98": "As6 2.45, As97 2.48, As99 2.48", "H103": "H104 0.74", "H104": "H103 0.74"}, "loewdin_charges_e": {"As97": 0.08, "As98": 0.09, "H103": 0.04, "H104": 0.03, "mean of all atoms": 0.03}, "gap_eV": {"r²SCAN+rVV10": 1.77, "HSE06-D3(BJ)": 2.15}, "dipole_e_Å": -1.54}, {"state": "the saddle", "is": "a saddle", "energy_eV": 2.05, "lengths_Å": {"H103–As98": 2.25, "H104–As97": 2.41, "H103–H104": 0.79, "As97–As98": 4.07}, "angles_deg": {"H104–H103–As98": 115, "As97–As98–H103": 50, "H103–H104–As97": 154, "As98–As97–H104": 39}, "imaginary_wavenumber_per_cm": 360, "stiff_vibrations_per_cm": [3480], "bonded_neighbours_Å": {"As97": "As99 2.43, As4 2.44", "As98": "As6 2.46, As99 2.60, As10 2.77", "H103": "H104 0.79", "H104": "H103 0.79"}, "loewdin_charges_e": {"As97": -0.18, "As98": 0.16, "H103": -0.01, "H104": 0.05, "mean of all atoms": 0.03}, "gap_eV": {"r²SCAN+rVV10": 0.41, "HSE06-D3(BJ)": 0.75}, "dipole_e_Å": -1.65, "other_bonds_since_the_reactants": "As10–As98 formed"}, {"state": "the path's end", "is": "a minimum", "energy_eV": 0.17, "lengths_Å": {"H103–As98": 1.52, "H104–As97": 1.52, "H103–H104": 2.14, "As97–As98": 3.89}, "stiff_vibrations_per_cm": [2136, 2147], "bonded_neighbours_Å": {"As97": "H104 1.52, As4 2.45, As99 2.51", "As98": "H103 1.52, As6 2.45, As99 2.51", "H103": "As98 1.52", "H104": "As97 1.52"}, "loewdin_charges_e": {"As97": 0.1, "As98": 0.1, "H103": 0.02, "H104": 0.02, "mean of all atoms": 0.03}, "gap_eV": {"r²SCAN+rVV10": 1.77, "HSE06-D3(BJ)": 2.15}, "dipole_e_Å": -1.48}]}, "structures": {"about": "Positions in Å of the reacting groups and the atoms that hold them, with the vacuum along +z. The slab is periodic in its plane, so two bonded atoms may be printed a cell apart. The minima and saddles are r²SCAN+rVV10's.", "the path's start": "As4 8.12 2.07 16.18; As6 11.45 4.00 16.19; As10 11.52 7.99 16.77; As97 8.52 2.75 18.50; As98 10.66 4.00 18.50; As99 8.51 5.24 18.50; H103 11.74 1.00 20.68; H104 11.66 0.73 19.99", "the saddle": "As4 8.08 2.12 16.35; As6 11.52 4.10 16.18; As10 11.47 7.74 16.56; As97 8.08 3.05 18.61; As98 11.29 5.51 18.18; As99 8.71 5.39 18.47; H103 11.09 3.56 19.29; H104 10.41 3.19 19.19", "the path's end": "As4 8.04 2.03 16.17; As6 11.52 4.04 16.18; As10 11.55 7.96 16.74; As97 7.72 2.73 18.49; As98 11.07 4.69 18.50; As99 8.60 5.08 18.57; H103 10.90 3.26 19.00; H104 9.06 2.18 18.96"}, "run_times": ["relaxations with the learned potential PET-MAD and D3(BJ) (102 atoms): 36 s on 8 vCPUs (Intel Xeon).", "search for the step's paths with the learned potential PET-MAD and D3(BJ) (104 atoms): 1,171 s on 16 vCPUs (AMD EPYC).", "r²SCAN+rVV10 relaxation in our DFT code, with the learned potential PET-MAD choosing the steps, 3 runs (102 to 104 atoms): 98 to 390 s each on 16 vCPUs (Intel Xeon).", "r²SCAN+rVV10 single point in our DFT code, with a search for lower electronic states, 6 runs (102 to 104 atoms): 272 to 624 s each on 16 vCPUs (AMD EPYC, Intel Xeon).", "r²SCAN+rVV10 relaxation of a molecule in our DFT code, with the learned potential PET-MAD choosing the steps (2 atoms): 15 s on 8 vCPUs (AMD EPYC).", "r²SCAN+rVV10 single point of a molecule in our DFT code, with a search for lower electronic states (2 atoms): 18 s on 8 vCPUs (AMD EPYC).", "r²SCAN+rVV10 search for saddles and their ends in our DFT code, with the learned potential PET-MAD choosing the steps (104 atoms): 2,979 s on 16 vCPUs (AMD EPYC).", "rev-vdW-DF2 single point of a molecule in our DFT code, with a search for lower electronic states (2 atoms): 9 s on 8 vCPUs (AMD EPYC).", "RPBE single point of a molecule in our DFT code, with a search for lower electronic states (2 atoms): 6 s on 8 vCPUs (AMD EPYC).", "HSE06-D3(BJ) single point of a molecule in our DFT code, with a search for lower electronic states (2 atoms): 9 s on 8 vCPUs (AMD EPYC).", "rev-vdW-DF2 single point in our DFT code, with a search for lower electronic states (102 atoms): 288 s on 16 vCPUs (Intel Xeon).", "RPBE single point in our DFT code, with a search for lower electronic states (102 atoms): 148 s on 16 vCPUs (AMD EPYC).", "HSE06-D3(BJ) single point in our DFT code, with a search for lower electronic states (102 atoms): 1,326 s on 32 vCPUs (AMD EPYC).", "rev-vdW-DF2 single points on 3 structures in our DFT code, with a search for lower electronic states (104 atoms): 973 s on 16 vCPUs (Intel Xeon).", "RPBE single points on 3 structures in our DFT code, with a search for lower electronic states (104 atoms): 668 s on 16 vCPUs (AMD EPYC).", "HSE06-D3(BJ) single points on 3 structures in our DFT code, with a search for lower electronic states (104 atoms): 5,342 s on 32 vCPUs (Intel Xeon).", "r²SCAN+rVV10 force constants by finite differences in our DFT code, 4 runs (102 to 104 atoms): 1,726 to 2,413 s each on 16 vCPUs (AMD EPYC, Intel Xeon).", "r²SCAN+rVV10 force constants by finite differences in our DFT code (2 atoms): 22 s on 8 vCPUs (AMD EPYC)."]}